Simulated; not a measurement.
{"formula": "CrAsO4", "space_group": "Pnma", "property": "surface energy and band edges", "of": {"face": "(1 1 0)", "termination": "O (out of 3 O), with 2 O (out of 3 O) at 1.14 Å and O at 1.28 Å beneath it as cut"}, "method": {"name": "r²SCAN+U (U = 1 eV on Cr) on a slab, with HSE06 for the band edges that are marked so", "program": "dft", "known_error": "Magnets with a gap are untested, and on ten faces of other crystals ionisation energies were on average 0.8 eV too low in r²SCAN and 0.4 eV off in HSE06, and up to 1.7 and 1.1 too low. No slab in those tests had a U."}, "notes": ["The slab was started in the crystal's magnetic order, and no other was tried at the face.", "The band edges are the crystal's own, and leave out the face's states in the gap.", "The moments are sizes, for each element's outermost atoms, however deep those lie. Each is within a sphere whose radius is about 0.4 of its atom's shortest bond, so a change in that bond at the face changes the value by that alone.", "The cut isn't flat, but goes round some atoms.", "The cut breaks 11.4 Cr–O (1.93 to 2.07 Å) bonds per nm², for the two new faces together.", "With a U, the d or f electrons at a face may have several states, and no other was sought.", "The slab is bare and stoichiometric. A learned potential (PET-OMat) chose its cut and starting positions, from which r²SCAN+U relaxed it, with its middle held. A reconstruction may have been missed.", "The remaining notes are on the crystal's structure and ground state.", "A real form can lie above another if it is made at high pressure or temperature. DFT can also misrank two forms, as r²SCAN puts rutile above anatase, and hcp Co above bcc.", "In our tests on oxides, the gap in r²SCAN with a U missed measured ones by 0.5 eV on average, and was about as often too wide as too narrow.", "r²SCAN+U can choose the wrong magnetic order, or give one to a crystal that really has none."], "caution": "Some of these results are doubtful; see the notes after them.", "structure": {"cell": {"a": 8.991, "b": 6.28, "c": 4.778}, "sites": [["Cr", "4a", 0, 0, 0], ["As", "4c", 0.1807, 0.25, 0.4775], ["O", "4c", 0.1144, 0.25, 0.8162], ["O", "4c", 0.3707, 0.25, 0.4125], ["O", "8d", 0.1253, 0.0246, 0.3267]], "relaxed_in": "r²SCAN+U (U = 1 eV on Cr)", "starting_structure": "a calculated one from the Materials Project", "slab": {"atoms": 72, "thickness_A": 15.4, "surface_cell": {"a": 4.78, "b": 10.97, "gamma": 90.0}}}, "values": {"surface_energy_J_per_m2": 1.13, "ionisation_energy_eV": 7.51, "electron_affinity_eV": 5.15, "ionisation_energy_hse06_eV": 8.54, "electron_affinity_hse06_eV": 4.68, "gap_at_face_eV": 1.82, "filled_surface_states_above_valence_top_eV": 0.13, "empty_surface_states_below_conduction_bottom_eV": 0.41, "tensile_surface_stress_averaged_over_directions_N_per_m": 2.1, "outer_atoms_move_out_from_slab_middle_A": {"O": -0.34}, "moment_within_spheres_of_topmost_atoms_μB": {"Cr": 2.38}, "their_moment_within_spheres_in_the_crystal_μB": {"Cr": 2.41}}, "ground_state": {"method": "r²SCAN+U", "program": "dft", "energy_above_hull_meV_per_atom": 19, "magnetic_order": "ferromagnetic", "kind_of_order_is_decided_in_this_method": false}, "notes_on_the_results": {"notes": ["Relaxing moves O atoms by up to 1.7 Å, so the values are of a face that has rearranged, and may no longer end as it was cut.", "The remaining notes are on the crystal's structure and ground state.", "The crystal lies 19 meV per atom above another structure of this formula, one from our own calculations in space group Pbcn.", "The magnetic order is undecided, since the lowest states are too close to rank with confidence.", "The gap depends on the order: in r²SCAN+U and on the same k-points, another state, with opposed spins and no net moment, has a gap that is 0.28 eV wider."]}, "run_times": {"this_property": ["The learned potential PET-OMat, first guess at the structure, which DFT may not use (24 atoms): 9 s on 4 vCPUs (AMD EPYC).", "The learned potential PET-OMat, screening and relaxations of candidate slabs, 4 runs: from 2.1 min (at most 96 atoms, 1 face) to 12 min (at most 96 atoms, 12 faces) on 16 vCPUs (AMD EPYC), summing to 25 min.", "r²SCAN+U relaxation in a fixed cell, 8 runs (spin-polarised, cell with vacuum): from 45 s (48 atoms, 12 k-points, 6 steps) to 2.6 min (144 atoms, 4 k-points, 6 steps) on 16 vCPUs (AMD EPYC), summing to 11 min.", "r²SCAN+U single point, 17 runs (spin-polarised): from 16 s (24 atoms, 120 k-points) to 20 min (144 atoms, 42 k-points, cell with vacuum) on 16 vCPUs (AMD EPYC), summing to 42 min.", "r²SCAN+U single point (24 atoms, 60 k-points, spin-polarised): 24 s on 4 vCPUs (AMD EPYC).", "r²SCAN+U single point (24 atoms, 50 k-points, spin-polarised): 38 s on 4 vCPUs (Intel Xeon Platinum 8488C).", "r²SCAN+U single point with band energies, 4 runs (spin-polarised, cell with vacuum): from 2.4 min (72 atoms, 10 k-points, bands at 18 k-points) to 7.1 min (144 atoms, 9 k-points, bands at 14 k-points) on 16 vCPUs (AMD EPYC), summing to 15 min.", "r²SCAN+U single point with band energies (24 atoms, 32 k-points, bands at 1 k-point, spin-polarised): 23 s on 4 vCPUs (AMD EPYC).", "HSE06 single point with band energies (24 atoms, 32 k-points, bands at 1 k-point, spin-polarised): 68 s on 16 vCPUs (AMD EPYC).", "HSE06 single point, 4 runs (spin-polarised, cell with vacuum): from 2.9 min (48 atoms, 6 k-points) to 6.4 min (96 atoms, 4 k-points) on 16 vCPUs (AMD EPYC), summing to 17 min.", "Together these used 30 vCPU-hours.", "These runs were for 4 cuts of its faces together."]}}